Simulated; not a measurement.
{"formula": "NaLiTlBr3", "space_group": "P2_1/m", "property": "orbital make-up of the electronic states", "method": {"name": "r²SCAN+rVV10, with Löwdin's projections of the states", "program": "our DFT code", "known_error": "In our tests on 61 crystals, our DFT code and VASP agreed within 0.05 eV on a centre and 1 point on a share nine times in ten, but another choice of orbitals often changes a share by 10 to 60% of itself, and typically moves a centre by 0.1 eV, or by 0.3 for an early metal's d and 0.7 for a metal's p."}, "notes": ["Our DFT code projects the states on free atoms' orbitals, made orthogonal by Löwdin's method, and our own script averages over energy, so counts and shares are approximate.", "A shell's centre is the mean energy of the middle 80% of its filled states, over all its element's atoms, and its marks are the means around their 10% and 90% points. Its count includes its share of the bonds, so a formally empty shell has one too.", "Energies are from the valence-band top, and states are counted down to −17 eV. A shell may have gaps between its marks, so its centre is a mean and needn't be a level. Weight in a distant band can pull a mark far out, and the centre too.", "The shares of the highest filled and the lowest empty state are means over any states that are degenerate with them. Those within 0.3 eV can differ, since a flatter band nearby can outweigh that state.", "The rest of the states lies in shells that aren't named, such as most elements' outer s, or in no orbital, as between the atoms. Most metals' empty p shells aren't projected on, so their neighbours' counts and shares take in part of that weight.", "These states are calculated without spin–orbit coupling, which would split Br 4p and Tl 6p.", "The remaining notes are on the crystal's structure and ground state.", "Without spin–orbit coupling, the gap in r²SCAN+rVV10 of a halide of Tl or Pb is typically about 10% too narrow.", "With spin–orbit coupling a gap in r²SCAN+rVV10 is usually too narrow, so it needn't be nearer the real one than the gap without."], "values": {"filled_shells": {"Tl 6s": {"electrons_per_atom": 1.9, "centre_eV": -3.31, "lower_mark_eV": -4.5, "upper_mark_eV": -0.3}, "Tl 6p": {"electrons_per_atom": 0.8, "centre_eV": null, "lower_mark_eV": null, "upper_mark_eV": -1.1}, "Br 4p": {"electrons_per_atom": 5.6, "centre_eV": -1.54, "lower_mark_eV": -2.7, "upper_mark_eV": -0.7}}, "shares_within_0.3_eV_of_the_valence_band_top_percent": {"Br 4p": 74, "Tl 6s": 23, "Tl 6p": 1, "the rest": 1}, "shares_within_0.3_eV_of_the_conduction_band_bottom_percent": {"Tl 6p": 68, "Br 4p": 7, "Tl 6s": 1, "the rest": 24}, "shares_of_the_highest_filled_state_percent": {"Br 4p": 76, "Tl 6s": 22, "the rest": 1}, "shares_of_the_lowest_empty_state_percent": {"Tl 6p": 60, "Br 4p": 4, "the rest": 36}}, "structure": {"cell": {"a": 8.769, "b": 4.318, "c": 9.519, "beta": 104.9}, "sites": [["Na", "2e", 0.1626, 0.25, 0.1362], ["Li", "2e", 0.594, 0.25, 0.6097], ["Tl", "2e", 0.7039, 0.25, 0.2284], ["Br", "2e", 0.0468, 0.25, 0.8238], ["Br", "2e", 0.3046, 0.25, 0.4672], ["Br", "2e", 0.607, 0.25, 0.8714]], "relaxed_in": "r²SCAN+rVV10", "starting_structure": "a calculated one from the Alexandria database"}, "ground_state": {"method": "r²SCAN+rVV10", "program": "our DFT code", "energy_above_hull_meV_per_atom": 39, "magnetic_order": "none"}, "notes_on_the_results": {"notes": ["Part of Tl 6p lies far down, among the s bands, which pull its lower mark down to −13.7 eV, and can pull its centre too, which comes out at −3.72 eV, so neither is given as a value."]}, "run_times": {"this_property": ["Our DFT code, r²SCAN+rVV10 single point with density of states (12 atoms, 54 k-points, 546-point k-mesh for the density of states): 19 s on 16 vCPUs (Intel Xeon)."]}}